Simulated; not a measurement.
{"material": "amorphous SiO₂/largely crystalline HfO₂ with an oxide layer of 75% Na and 25% In", "family": "dipole layers between amorphous silica and largely crystalline hafnia", "design": {"dopant": "In", "codopant": "Na", "share": 75}, "added_cations_1e14_per_cm2": {"In": 1.81, "Na": 5.44}, "method": "Learned potentials made this structure. NEP89 quenched the two films, and PET-MAD relaxed them, and then, with every mass set to 25 u, melted the middle of the stack at 5000 K, held it at 3200 K for 4.5 ps, cooled it to 1400 K in 9 ps and then to 100 K, and relaxed it. r²SCAN at 500 eV (PAW, Γ point, dipole correction) then relaxed it for up to 12 steps, towards 0.12 eV/Å. Atoms tagged 0 stayed where the potentials put them, and those tagged 2 moved as one body. The undoped stacks' and crystalline oxides' values were calculated beforehand in the DFT code, with the same PAW files. A threshold shift is the vacuum step of a blank, which is the same stack with a layer of HfO₂, less this stack's.", "check_against_measurements": "This method missed its check: for six elements, differences between mean shifts were 0.32 V off, where 0.25 was allowed and predicting no change gives 0.44. That supports a large change's direction, and not its size. The other quantities are unchecked. No measured shift was compared for In. No measured shift was compared for Na.", "limits": "There is no silicon channel, gate metal or fixed charge, and the layer was put at the interface by hand. The potentials have no explicit long-range electrostatics. PET-MAD's energies favour large dipoles more than r²SCAN's do, so it probably exaggerates differences between layers. The slab's free faces can set its gap. The melt's height is fixed by an assumed volume for each oxide, which the added thickness mostly repeats.", "note": "This is one small glass. Its step scatters from glass to glass by 0.6 to 1.2 V, depending on the layer, so only the mean of many is a prediction. A state's shares are as the DFT code divides it among the atoms, and another division would give other shares.", "zero_of_the_shifts": "The blank only adds HfO₂ to HfO₂, which should shift nothing, yet its vacuum step lies 0.26 ± 0.05 V from that of the stack with no layer, for an unknown cause. So the zero of these shifts is unsure by about that much, and those from the blank were mostly more negative than the measured ones.", "threshold_shift_of_all_cells_V": {"mean": -1.382, "standard_error": 0.087, "cells": 126, "mean_from_the_stack_with_no_layer": -1.115}, "r2SCAN": {"vacuum_step_hafnia_less_silica_eV": 0.246, "slab_gap_eV": 3.463, "highest_filled_state_shares": {"O": 0.95, "Si": 0.0, "Hf": 0.03, "In": 0.01, "Na": 0.01}, "lowest_empty_state_shares": {"O": 0.54, "Si": 0.03, "Hf": 0.11, "In": 0.28, "Na": 0.04}, "threshold_shift_V": -2.023, "largest_force_left_eV_per_angstrom": 0.107, "dopants": {"In": {"effective_coordination_number": 4.43, "oxygen_bond_angstrom": 2.106, "share_of_its_oxygens_on_Si": 0.12, "share_of_its_oxygens_on_Hf": 0.88}, "Na": {"effective_coordination_number": 4.46, "oxygen_bond_angstrom": 2.42, "share_of_its_oxygens_on_Si": 0.65, "share_of_its_oxygens_on_Hf": 0.46}}, "Si_O_Si_bridges": 42, "oxygens_on_one_Si": 12, "O_O_bonds": 0}, "structure_from_the_learned_potentials": {"cell_angstrom": [10.5, 10.5, 29.0], "elements": "O O Si O Si Si Si O O O O Si O O O O O O O Si O Si O Si O Si Si O O Si O Si O O O O O Si O O Si O Si Si O O Si O O O O Si Si O O O Si O Si O O O O O O O O Si O Si Si O O O O O Hf O O Hf Hf Hf O O Hf O O O O O Hf O O Hf Hf Hf Hf O O O O O Hf O Hf O O O Hf O O O O O O O Hf Hf Hf Hf Hf O Hf Hf O O O O O O Hf O O Hf O O O Hf O O Hf O O O In Na O In O O Na O O O Na Na Na Na", "tags": "10101110010010010110101010010010010000111011101000000100111001110110001011212111111121122221121212111121122121122222111111212111111121111221111111111111111111", "positions_angstrom": [[3.536, 1.25, 10.147], [4.858, 1.587, 7.799], [4.995, 6.884, 9.712], [4.294, 5.002, 6.877], [0.203, 2.418, 11.917], [3.178, 1.09, 11.776], [3.434, 9.06, 13.42], [9.667, 4.363, 6.281], [8.791, 8.791, 8.425], [1.646, 1.698, 11.706], [9.619, 6.216, 7.945], [8.195, 3.984, 6.902], [2.09, 8.844, 14.326], [8.882, 0.385, 5.33], [7.023, 5.058, 6.546], [10.302, 3.214, 10.503], [2.601, 3.229, 6.065], [4.175, 1.733, 12.826], [7.773, 2.381, 10.645], [2.325, 1.642, 6.166], [3.025, 9.989, 12.092], [7.65, 1.052, 6.176], [6.327, 2.927, 14.999], [9.894, 7.629, 8.681], [6.316, 8.547, 13.074], [5.708, 5.776, 7.134], [1.197, 8.036, 6.405], [10.389, 6.016, 12.298], [0.794, 8.129, 8.003], [0.125, 5.529, 6.851], [5.85, 7.994, 10.492], [8.999, 10.402, 8.43], [2.305, 1.253, 7.769], [2.319, 5.307, 12.565], [0.942, 1.291, 5.424], [7.701, 0.554, 7.728], [5.988, 5.991, 8.721], [3.509, 1.893, 8.676], [7.579, 9.917, 11.127], [8.101, 7.381, 11.673], [3.815, 6.01, 12.4], [0.524, 9.231, 5.553], [6.943, 8.512, 11.624], [8.661, 0.422, 15.958], [0.408, 3.545, 13.09], [8.339, 3.732, 8.499], [0.831, 5.144, 13.278], [3.242, 3.494, 8.686], [4.696, 9.592, 7.242], [5.389, 7.23, 6.472], [7.774, 2.646, 6.123], [4.857, 0.524, 6.541], [4.173, 8.086, 7.15], [8.511, 5.034, 10.693], [3.883, 7.493, 8.643], [3.593, 0.827, 5.557], [8.708, 3.548, 10.066], [4.552, 9.82, 14.319], [9.229, 6.361, 11.264], [1.544, 5.079, 7.511], [6.196, 0.616, 5.642], [9.586, 1.303, 12.244], [4.901, 5.063, 13.028], [10.172, 7.212, 10.194], [0.556, 6.672, 5.784], [9.362, 0.488, 9.865], [4.04, 6.036, 10.736], [10.387, 0.167, 5.91], [2.803, 8.039, 6.289], [2.924, 4.26, 7.28], [8.113, 0.965, 11.475], [10.269, 0.291, 7.52], [5.048, 2.82, 20.368], [8.423, 1.133, 20.859], [6.053, 4.558, 21.846], [2.449, 9.716, 17.187], [1.778, 6.305, 22.823], [7.439, 6.328, 19.155], [0.673, 5.688, 14.763], [1.678, 6.103, 19.02], [6.716, 8.403, 15.052], [4.714, 10.434, 17.749], [8.32, 1.854, 16.773], [8.467, 7.937, 20.857], [9.463, 1.056, 22.601], [10.149, 6.549, 18.834], [10.452, 9.09, 19.179], [6.051, 1.058, 21.854], [8.249, 2.806, 22.948], [3.107, 8.056, 22.784], [6.941, 6.311, 21.228], [7.213, 10.465, 15.266], [3.232, 0.986, 18.991], [1.778, 9.802, 22.827], [3.979, 8.031, 20.91], [6.941, 2.807, 21.228], [1.784, 2.742, 18.799], [8.247, 6.3, 22.943], [0.43, 4.226, 19.117], [3.018, 4.507, 19.086], [9.923, 0.655, 15.047], [2.62, 8.04, 19.3], [9.465, 4.556, 22.588], [5.792, 6.596, 15.371], [5.691, 1.156, 14.142], [3.103, 1.054, 22.774], [0.026, 2.798, 21.885], [8.912, 10.022, 17.292], [6.941, 9.808, 21.231], [8.426, 4.607, 20.878], [4.966, 6.332, 20.3], [8.246, 9.802, 22.954], [0.025, 6.304, 21.887], [0.025, 9.802, 21.896], [6.05, 8.058, 21.855], [0.738, 4.551, 23.661], [4.03, 4.535, 20.919], [4.066, 1.095, 20.971], [1.915, 8.04, 16.193], [9.01, 4.793, 18.835], [6.388, 2.642, 17.11], [8.84, 4.872, 16.885], [9.463, 8.056, 22.597], [8.812, 8.161, 18.629], [3.105, 4.558, 22.773], [5.397, 8.645, 17.177], [7.827, 2.947, 19.042], [2.53, 9.932, 20.979], [7.051, 1.186, 12.746], [7.876, 7.493, 16.856], [9.27, 6.412, 15.562], [4.96, 9.768, 20.219], [0.738, 1.056, 23.67], [8.692, 0.983, 18.794], [2.409, 6.401, 17.174], [1.984, 2.792, 16.946], [2.511, 6.216, 20.968], [1.777, 2.803, 22.821], [0.737, 8.051, 23.668], [7.681, 9.738, 19.381], [1.65, 9.909, 19.099], [5.655, 4.445, 17.392], [0.316, 1.212, 18.927], [2.585, 2.73, 20.96], [6.46, 4.911, 14.303], [3.423, 4.439, 16.639], [8.514, 7.938, 14.452], [6.045, 6.514, 17.509], [3.752, 7.55, 12.881], [6.208, 1.066, 18.408], [1.58, 0.981, 15.783], [0.057, 7.894, 16.361], [4.904, 1.282, 16.272], [8.445, 5.138, 14.213], [1.121, 0.131, 9.628], [10.204, 9.339, 13.782], [1.82, 5.021, 10.208], [9.499, 3.201, 15.18]]}, "structure_after_r2SCAN": {"cell_angstrom": [10.5, 10.5, 29.0], "elements": "O O Si O Si Si Si O O O O Si O O O O O O O Si O Si O Si O Si Si O O Si O Si O O O O O Si O O Si O Si Si O O Si O O O O Si Si O O O Si O Si O O O O O O O O Si O Si Si O O O O O Hf O O Hf Hf Hf O O Hf O O O O O Hf O O Hf Hf Hf Hf O O O O O Hf O Hf O O O Hf O O O O O O O Hf Hf Hf Hf Hf O Hf Hf O O O O O O Hf O O Hf O O O Hf O O Hf O O O In Na O In O O Na O O O Na Na Na Na", "tags": "10101110010010010110101010010010010000111011101000000100111001110110001011212111111121122221121212111121122121122222111111212111111121111221111111111111111111", "positions_angstrom": [[3.466, 1.291, 10.165], [4.858, 1.587, 7.799], [4.987, 6.884, 9.707], [4.294, 5.002, 6.877], [0.036, 2.402, 11.897], [2.988, 1.082, 11.762], [3.323, 9.057, 13.344], [9.667, 4.363, 6.281], [8.791, 8.791, 8.425], [1.412, 1.559, 11.632], [9.619, 6.216, 7.945], [8.195, 3.984, 6.902], [1.958, 8.888, 14.215], [8.882, 0.385, 5.33], [7.023, 5.058, 6.546], [10.146, 3.264, 10.535], [2.601, 3.229, 6.065], [3.83, 1.765, 12.921], [7.604, 2.454, 10.631], [2.325, 1.642, 6.166], [2.968, 9.964, 11.996], [7.65, 1.052, 6.176], [6.043, 3.025, 15.012], [9.894, 7.629, 8.681], [6.171, 8.588, 12.957], [5.708, 5.776, 7.134], [1.197, 8.036, 6.405], [10.254, 5.976, 12.281], [0.794, 8.129, 8.003], [0.125, 5.529, 6.851], [5.847, 8.043, 10.398], [8.999, 10.402, 8.43], [2.305, 1.253, 7.769], [2.189, 5.364, 12.542], [0.942, 1.291, 5.424], [7.701, 0.554, 7.728], [5.988, 5.991, 8.721], [3.509, 1.893, 8.676], [7.386, 10.119, 11.132], [8.135, 7.598, 11.557], [3.712, 6.005, 12.373], [0.524, 9.231, 5.553], [6.874, 8.632, 11.55], [8.407, 0.519, 15.882], [0.37, 3.501, 13.067], [8.339, 3.732, 8.499], [0.709, 5.113, 13.264], [3.242, 3.494, 8.686], [4.696, 9.592, 7.242], [5.389, 7.23, 6.472], [7.774, 2.646, 6.123], [4.857, 0.524, 6.541], [4.173, 8.086, 7.15], [8.347, 5.125, 10.66], [3.883, 7.493, 8.643], [3.593, 0.827, 5.557], [8.583, 3.609, 10.088], [4.434, 9.797, 14.274], [9.134, 6.415, 11.245], [1.544, 5.079, 7.511], [6.196, 0.616, 5.642], [9.319, 1.42, 12.286], [4.784, 5.044, 12.988], [10.193, 7.155, 10.176], [0.556, 6.672, 5.784], [9.426, 0.452, 9.834], [3.998, 6.064, 10.717], [10.387, 0.167, 5.91], [2.803, 8.039, 6.289], [2.924, 4.26, 7.28], [7.812, 1.141, 11.627], [10.269, 0.291, 7.52], [4.683, 2.94, 20.24], [8.038, 1.26, 20.742], [5.675, 4.678, 21.725], [2.147, 9.853, 17.084], [1.401, 6.424, 22.702], [7.106, 6.442, 19.045], [0.47, 5.6, 14.753], [1.347, 6.209, 18.879], [6.471, 8.473, 14.958], [4.437, 10.516, 17.743], [8.052, 1.943, 16.691], [8.11, 8.027, 20.734], [9.086, 1.175, 22.48], [9.82, 6.637, 18.536], [10.161, 9.116, 19.082], [5.674, 1.177, 21.732], [7.872, 2.925, 22.826], [2.73, 8.176, 22.663], [6.563, 6.43, 21.107], [6.968, 10.537, 15.193], [2.888, 1.13, 18.876], [1.401, 9.921, 22.705], [3.597, 8.142, 20.784], [6.564, 2.926, 21.107], [1.402, 2.849, 18.682], [7.87, 6.42, 22.822], [0.067, 4.336, 19.05], [2.652, 4.603, 18.961], [9.69, 0.716, 14.993], [2.308, 8.15, 19.143], [9.088, 4.676, 22.467], [5.541, 6.668, 15.267], [5.374, 1.253, 14.216], [2.726, 1.173, 22.653], [-0.351, 2.918, 21.763], [8.623, 10.103, 17.218], [6.564, 9.927, 21.11], [8.051, 4.721, 20.757], [4.604, 6.448, 20.168], [7.869, 9.921, 22.832], [-0.352, 6.423, 21.766], [-0.352, 9.921, 21.775], [5.673, 8.177, 21.734], [0.361, 4.671, 23.539], [3.656, 4.651, 20.801], [3.688, 1.228, 20.862], [1.739, 8.155, 16.096], [8.66, 4.908, 18.731], [6.124, 2.795, 17.088], [8.424, 4.914, 16.781], [9.086, 8.176, 22.475], [8.479, 8.262, 18.545], [2.728, 4.677, 22.651], [5.082, 8.741, 17.08], [7.469, 3.082, 18.914], [2.177, 10.035, 20.858], [6.722, 1.381, 12.794], [7.604, 7.581, 16.752], [9.042, 6.463, 15.502], [4.606, 9.892, 20.043], [0.36, 1.176, 23.549], [8.326, 1.076, 18.691], [2.121, 6.481, 17.059], [1.492, 2.924, 16.814], [2.151, 6.347, 20.842], [1.4, 2.922, 22.7], [0.359, 8.17, 23.547], [7.35, 9.828, 19.287], [1.303, 10.033, 18.977], [5.311, 4.562, 17.333], [-0.03, 1.298, 18.859], [2.221, 2.85, 20.846], [6.318, 4.965, 14.297], [3.077, 4.499, 16.507], [8.259, 7.935, 14.368], [5.714, 6.623, 17.411], [3.651, 7.548, 12.839], [5.966, 1.156, 18.333], [1.384, 1.072, 15.629], [-0.119, 8.015, 16.029], [4.608, 1.369, 16.247], [8.296, 5.191, 14.109], [1.096, 0.181, 9.591], [10.021, 9.291, 13.876], [1.615, 5.507, 10.212], [9.56, 3.289, 15.324]]}, "run_times": ["melt and quench of 2 cells with the learned potential PET-MAD, 64 runs (158 atoms): 2,750 to 7,012 s each on 4 vCPUs (AMD EPYC, Intel Xeon).", "r²SCAN relaxation, 126 runs (158 atoms): 117 to 786 s each on 16 vCPUs (AMD EPYC, Intel Xeon).", "HSE06 single point, 4 runs (158 atoms): 365 to 646 s each on 16 vCPUs (AMD EPYC)."]}